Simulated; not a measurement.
{"formula": "Sn6SiO8", "space_group": "P6_3mc", "property": "Bader charges", "method": {"name": "r²SCAN, with Bader's analysis of the density", "program": "our DFT code", "known_error": "In our tests on over 100 crystals, our DFT code's and VASP's mean charges of an element differed by 0.01 e in the median, and by about 0.3 e at most, in perchlorates, where our DFT code's match a calculation with all the electrons."}, "notes": ["Sites are numbered by element in the order of the structure's list, and are given only where an element's atoms differ by 0.05 e or more.", "A Bader charge is not an oxidation state: in a salt it's usually smaller, and in an alloy it also counts how the atoms share the space.", "Our own script averages the atoms' charges, and gives any maximum of the density on a bond between two like atoms of a non-metal or metalloid to those atoms.", "The values leave out spin–orbit coupling.", "The remaining notes are on the crystal's structure and ground state.", "The gap in r²SCAN is typically 20 to 30% too narrow, by our tests."], "structure": {"cell": {"a": 7.321, "c": 11.847}, "sites": [["Sn", "6c", 0.1723, 0.8277, 0], ["Sn", "6c", 0.4941, 0.5059, 0.2424], ["Si", "2b", "1/3", "2/3", 0.499], ["O", "2b", "1/3", "2/3", 0.3601], ["O", "2b", "1/3", "2/3", 0.9782], ["O", "6c", 0.1933, 0.8067, 0.1744], ["O", "6c", 0.4559, 0.5441, 0.546]], "relaxed_in": "r²SCAN", "starting_structure": "a measured one from the Crystallography Open Database"}, "values": {"mean_charges_e": {"Sn": 1.37, "Si": 3.29, "O": -1.44}, "charges_of_unlike_sites_e": {"O1": -1.56, "O2": -1.33, "O3": -1.32, "O4": -1.56}, "mean_basin_volumes_Å3": {"Sn": 24.3, "Si": 2.9, "O": 15.1}}, "ground_state": {"method": "r²SCAN", "program": "our DFT code", "energy_above_hull_meV_per_atom": 45, "magnetic_order": "none"}, "run_times": {"this_property": ["Our DFT code, r²SCAN single point with Bader charges (30 atoms, 100 k-points): 43 s on 4 vCPUs (AMD EPYC)."]}}